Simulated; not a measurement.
{"formula": "Ni2Cu2AuZn2", "space_group": "C2/m", "property": "Bader charges", "method": {"name": "r²SCAN, with Bader's analysis of the density", "program": "our DFT code", "known_error": "In our tests on over 100 crystals, our DFT code's and VASP's mean charges of an element differed by 0.01 e in the median, and by about 0.3 e at most, in perchlorates, where our DFT code's match a calculation with all the electrons."}, "notes": ["A Bader charge is not an oxidation state: in a salt it's usually smaller, and in an alloy it also counts how the atoms share the space.", "Our own script averages the atoms' charges, and gives any maximum of the density on a bond between two like atoms of a non-metal or metalloid to those atoms.", "Electrons between the atoms, as in an electride, count as an atom's unless the density has a maximum there.", "The values leave out spin–orbit coupling."], "structure": {"cell": {"a": 8.114, "b": 3.737, "c": 5.853, "beta": 98.87}, "sites": [["Ni", "4i", 0.2838, 0, 0.8439], ["Cu", "4i", 0.1443, 0, 0.4337], ["Au", "2a", 0, 0, 0], ["Zn", "4i", 0.4183, 0, 0.2843]], "relaxed_in": "r²SCAN", "starting_structure": "a calculated one from the Alexandria database"}, "values": {"mean_charges_e": {"Ni": 0.0, "Cu": -0.01, "Au": -0.65, "Zn": 0.34}, "mean_basin_volumes_Å3": {"Ni": 11.6, "Cu": 11.9, "Au": 17.9, "Zn": 11.4}}, "ground_state": {"method": "r²SCAN", "program": "our DFT code", "energy_above_hull_meV_per_atom": 88, "magnetic_order": "none"}, "run_times": {"this_property": ["Our DFT code, r²SCAN single point with Bader charges (7 atoms, 980 k-points): 91 s on 4 vCPUs (Intel Xeon)."]}}